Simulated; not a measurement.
{"formula": "AcCrOsO6", "space_group": "P312", "property": "Mössbauer parameters", "of": {"nucleus": "189Os"}, "method": {"name": "r²SCAN", "program": "dft", "known_error": "These runs use the DFT code's usual PAW data, as the ground state did."}, "notes": ["The parameters are for atoms at rest. Velocities are for the γ ray of 36.2 keV. They are calculated without the U, on the structure and in the magnetic order that r²SCAN+U gave. The coupling is eQVzz, for the ground level's tabulated quadrupole moment Q of +860 mb (Stone, IAEA, INDC(NDS)-0833, 2021).", "The hyperfine field rests on the calculated magnetic order, leaves out its orbital and dipolar parts, which can be as large, and isn't given as a value. It has hardly been tested at this nucleus, and may be several times off.", "The isomer shift is against a source of ¹⁸⁹Ir, from the density at the nucleus by a straight line that is fitted to the measured shifts of 5 sites. So few sites, none of them in an alloy, make the known error itself unsure, and three of them are complex ions, which we calculated in salts of our own choice. We haven't compared this nucleus's calculated couplings with measured ones.", "Spin–orbit coupling is left out, which can move the gradients at and beside Os. In our tests it moved some heavy elements' by next to nothing, and Bi's in Bi₂Se₃ by over half.", "The gradients are those of the magnetic state, whose order, uneven filling of the orbitals or slight distortion can give a site a gradient or an asymmetry that the structure's symmetry forbids.", "The gradient at Os depends on how its open d shell is filled, which spin–orbit coupling, left out here, can change. In our tests on four salts of Fe with nearly degenerate d orbitals, the splittings were mostly 1.6 to 3 times too large.", "The remaining notes are on the crystal's structure and ground state.", "The magnetic orders were compared without spin–orbit coupling, which is strong on Os, and can change which is lowest.", "r²SCAN+U can choose the wrong magnetic order, or give one to a crystal that really has none."], "caution": "The crystal's structure or ground state is in some doubt; see the notes after the results.", "structure": {"cell": {"a": 5.184, "c": 5.317}, "sites": [["Cr", "1a", 0, 0, 0], ["Ac", "1d", "1/3", "2/3", 0.5], ["Os", "1e", "2/3", "1/3", 0], ["O", "6l", 0.3394, 0.0497, 0.7977]], "relaxed_in": "r²SCAN+U (U = 1 eV on Cr)", "starting_structure": "a calculated one from the Alexandria database"}, "values": {"sites": {"Os": {"isomer_shift_mm_per_s": -0.75, "quadrupole_coupling_mm_per_s": -11.38, "Vzz_1e21_V_per_m2": -16.0, "asymmetry": 0.28, "Vzz_axis": "at 86° to its shortest bond (to O)", "contact_hyperfine_field_T": null}}}, "ground_state": {"method": "r²SCAN+U", "program": "dft", "energy_above_hull_meV_per_atom": 19, "magnetic_order": "antiferromagnetic"}, "notes_on_the_results": {"notes": ["At Os the calculation gives a contact hyperfine field of size 76.8 T.", "By Löwdin's projections in the DFT code, Os's d orbitals hold 5.63 electrons, and dxy + dx²−y² − (dxz + dyz)/2 − dz² is −0.26, with z along the axis of Vzz. These counts move charge from anions to cations, so they compare only between sites with like neighbours, and to about 0.03 electron. A positive imbalance makes Vzz more positive, but uneven p orbitals, which aren't counted, often outweigh it.", "The remaining notes are on the crystal's structure and ground state.", "In its magnetic order, a distortion strains the crystal by up to 1.8% and shifts atoms by up to 0.04 Å, which is averaged out in the structure that is given.", "The electrons with a U may settle in several states, and this is the lowest that a search found in this cell.", "The crystal comes out as a metal with its U, which suits insulators: a U favours moments, and an order of charges or orbitals that would open a gap can be missed."]}, "run_times": {"this_property": ["r²SCAN single point with electric field gradients (18 atoms, 792 k-points, spin-polarised): 4.1 min on 16 vCPUs (Intel Xeon).", "r²SCAN single point with electric field gradients on a coarser k-mesh as a check (18 atoms, 360 k-points, spin-polarised): 2.7 min on 16 vCPUs (Intel Xeon).", "r²SCAN single point (18 atoms, 36 k-points, spin-polarised): 84 s on 4 vCPUs (Intel Xeon).", "r²SCAN single point, 2 runs (18 atoms, 360 k-points, spin-polarised): 1.8 to 4.3 min each on 16 vCPUs (Intel Xeon).", "Together these used 3.6 vCPU-hours."]}}